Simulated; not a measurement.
{"formula": "TbMnO3", "space_group": "Pnma", "property": "the optical frequencies, with the atoms that move in each", "method": {"name": "lattice dynamics at Γ, starting from the crystal as relaxed in optB88-vdW", "program": "VASP 6.6.1", "run_in": "optB88-vdW", "as_run": ["VASP calculated the vibrations at Γ from displacements in optB88-vdW, for the relaxed crystal, in its magnetic order and averaged over that order's domains."], "in_general": "The harmonic frequencies at the zone centre of the primitive cell are calculated in the ground state's own method and magnetic order, for a metal or an insulator. They leave out the longitudinal shift, anharmonicity and the rest of the zone, so they can't show that a crystal is stable. Against 15 or more crystals' measurements, r²SCAN's and HSE06's highest frequency was typically 2 or 3% off, more if soft. Our DFT code gives the force constants, or VASP the forces on displaced atoms, from which our own scripts take them. The scripts impose the crystal's symmetry and the acoustic sum rule, and find the modes.", "caveats": ["Our PAW files hold the 4f electrons of Tb in the core, as those of a trivalent ion, so its 4f moments and levels are left out unless a method treats that shell by name."]}, "notes": ["VASP calculated the vibrations at Γ from displacements in optB88-vdW, for the relaxed crystal, in its magnetic order and averaged over that order's domains."], "structure": {"cell": {"a": 5.887, "b": 7.37, "c": 5.268}, "sites": [["Tb", "4c", 0.0864, 0.25, 0.4804], ["Mn", "4a", 0, 0, 0], ["O", "4c", 0.4669, 0.25, 0.609], ["O", "8d", 0.1734, 0.5523, 0.701]], "relaxed_in": "optB88-vdW", "starting_structure": "a measured one from the Crystallography Open Database"}, "values": {"lowest_optical_vibration_at_Γ_in_cm⁻¹": 78, "highest_vibration_at_Γ_without_the_longitudinal_shift_in_cm⁻¹": 624}, "notes_on_the_results": {"notes": ["Optical vibrations at Γ in cm⁻¹, each with the element that has the largest share of its kinetic energy: 78 (80% Tb), 91 (76% Tb), 110 (70% Tb), 110 (98% Tb), 112 (97% Tb), 137 (98% Tb), 137 (96% Tb), 157 (94% Tb), 163 (63% Mn), 164 (99% Tb), 167 (62% Mn), 180 (40% Mn), 180 (57% Mn), 188 (75% Mn), 197 (60% Mn), 207 (61% Mn), 245 (65% Mn), 246 (45% Mn), 259 (63% Mn), 274 (50% O), 280 (96% O), 280 (99% O), 297 (56% O), 305 (99% O), 311 (99% O), 312 (72% O), 315 (95% O), 317 (84% O), 322 (57% O), 324 (99% O), 326 (99% O), 345 (52% O), 345 (97% O), 365 (97% O), 371 (76% O), 376 (76% Mn), 379 (100% O), 387 (87% O), 433 (100% O), 445 (100% O), 452 (100% O), 456 (86% O), 459 (100% O), 487 (75% O), 491 (90% O), 496 (100% O), 504 (99% O), 505 (70% O), 505 (78% O), 510 (98% O), 536 (76% O), 545 (80% O), 552 (100% O), 560 (88% O), 569 (89% O), 581 (100% O), 624 (99% O). In a polar crystal these are the transverse frequencies.", "Each element's frequency in cm⁻¹, if one of its atoms moved in every primitive cell, all in step, with the other atoms held, as a root mean square over sites and directions: Tb 145, Mn 297 and O 419. The root mean square of all the frequencies at Γ, with the three acoustic ones as zero, is 357 cm⁻¹."]}, "run_times": {"this_calculation": ["VASP, optB88-vdW forces in one displaced cell for Γ phonons, 34 runs (40 atoms, 96 k-points, spin-polarised): 32 min to 1.8 h each on 16 vCPUs, summing to 35 h."]}}